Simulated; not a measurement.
{"what": "One Ar atom of 75 eV hits a rearranged form of amorphous Si₃N₄ with NH₂ and NH, along the normal, as an ion from a plasma would", "aimed_at": "a point 0.1 Å from the middle of the widest gap between the top atoms", "series": "Other records change one of the energy, the projectile, the angle, the aim and the surface.", "method": "Born–Oppenheimer dynamics on r²SCAN forces from plane-wave PAW DFT in VASP, at a cutoff of 400 eV, with the PAW files Si_GW, N_GW_new, H_GW and Ar_GW, the Γ point, Gaussian smearing of 0.08 eV and no dipole correction. Our script moved the atoms by velocity Verlet, with a varying time step. The slab was relaxed in r²SCAN, to forces of 0.04 eV/Å, and starts at rest, with no thermal or zero-point motion. The Ar arrives as a neutral atom with 75 eV far from the surface, and stands for an ion that has been neutralised on its way in. The atoms at the slab's back are on weak springs, with friction and a mass of at least 16 daltons, so that they take up the shock as a deep solid would. Atoms over 6.1 Å to the side of the first contact have a weaker friction, which takes up what would have spread sideways, unless the projectile has touched them or they're off their sites. Spin-polarised states are tried as atoms come loose. They're also tried every 70 steps while a bond is broken. Up to 32 more trials come every four steps while a recoil of B, C, N, O, S, Se, Mo or W that has been torn from its bonds has no moment, or has come back with a high spin (when a lower one is tried), and up to 20 of them every ten steps while a bond is broken and there's no spin. A torn recoil counts as loose. If a trial's state is lower, and the atom or group that gains the moment is loose, that gets the difference back as motion, having been pulled back by too high a state. Otherwise the difference is lost. Whatever comes clear of the slab is taken out of the cell, and its energy is corrected for the rest of its way by calculating it and the slab apart. The run ends 60 fs after the last atom had 1 eV or was on its way out, or at a limit of time or steps. It goes on for up to 510 fs after the hardest collision while a halogen, or a projectile heavier than He, is driven in and most of the energy is potential, since it may then rebound. This one reached its limit at 467 fs, and was continued while something was on its way out, for up to half as long again. If a bond has changed, an atom other than H is over 2 Å from its place, or the slab has gained or lost an atom, it's then relaxed with its back held, which is a sudden quench.", "surface": "The slab was cut from a glass that learned NEP potentials quenched from the melt, and that r²SCAN+rVV10 relaxed to zero stress. Its lower part is held, and the cut bonds there are capped with H. The learned PET-MAD-S 1.6 annealed both the glass and the slab's top, and r²SCAN+rVV10 then chose among several forms. This is one patch of 1.2 nm² of one glass, whose sites differ from each other and from other patches'. Its top has tetrahedra that share an edge, which may be unusually reactive. All that, and any count in its name, describes the surface as it was first made. A further search with nothing added, on learned potentials and then in DFT, found a rearranged form, which is the start here. Its energy against the first, in eV a cell, is -0.89 in r²SCAN+rVV10, -1.07 in RPBE and -0.80 in rev-vdW-DF2. Back bonds broken: 3 Si–N. New ones: 2 Si–N. It has 2 more NH and 1 fewer NH₂. Pairs of tetrahedra that share an edge, which may be unusually reactive: 6, against 5 at first. A real surface needn't have this form. For this impact it was repeated sideways, to 2 times the area. The cell is Si₆₂N₉₂H₅₆, over 233 Å², and 10.2 Å thick. Here only 54 atoms count as its back, and the rest are free.", "known_errors": "This is one trajectory, and no yield or mean. The first collision changes smoothly with the aim and the energy, but what leaves and what damage stays can change wholly with a shift of a few tenths of an Å, as a real surface's vibrations would bring. The surface is undamaged, where one under a plasma is soon disordered. The electrons stay in their ground state, so an ion's neutralisation energy and any heating of the electrons are left out. Along the part of its path that lies no more than 1 Å outside the slab, Lindhard and Scharff's formula puts the projectile's loss to them at 4.3 eV (6% of its energy), which is only a rough guide for so slow an atom, and ignores the slab's gap, which should lessen it. The usual cells' sizes and frictions were tested with the learned potential NEP89 and a ZBL repulsion, on 780 impacts of Ar at 25 to 75 eV on 13 surfaces, against cells of about 800 to 1,500 atoms, which for the amorphous ones were wider but no deeper. The projectile's fate was the same in 97%, and the energy that it kept differed by a mean 0.4% of the impact's. Where either cell lost an atom off its top, both lost as many in about 70%. The counts of broken bonds differed by 28% of their mean. This sort of impact hasn't been checked against measurements.", "doubts": ["Some of these results are doubtful; see the notes after them."], "depths": "Depths count down from the host's top, which is the highest atom of its own elements in the slab at rest, outside any loose molecule, and are negative above that. Bonds are judged by distance.", "first_atoms_near_the_line_of_flight_in_r²SCAN": [{"atom": "H", "depth_Å": 2.11, "off_the_line_by_Å": 1.87, "bonded_to": "1 N", "its_shortest_bond_Å": 1.02, "Bader_charge_e": 0.48}, {"atom": "N", "depth_Å": 3.13, "off_the_line_by_Å": 0.54, "bonded_to": "2 Si and 1 H", "its_shortest_bond_Å": 1.03, "Bader_charge_e": -2.04}, {"atom": "Si", "depth_Å": 3.14, "off_the_line_by_Å": 1.71, "bonded_to": "4 N", "its_shortest_bond_Å": 1.68, "Bader_charge_e": 3.08}, {"atom": "H", "depth_Å": 3.8, "off_the_line_by_Å": 0.4, "bonded_to": "1 N", "its_shortest_bond_Å": 1.03, "Bader_charge_e": 0.49}], "the_hardest_collision": {"about": "The step with the greatest force on the projectile, before anything had left. Its potential energy counts from the slab at rest and the projectile far away, and is a single point in each method on r²SCAN's structures.", "fs": 16.7, "depth_Å": 2.3, "nearest_atom": "N", "distance_Å": 1.32, "r²SCAN_force_eV_per_Å": 37.9, "the_projectile's_kinetic_energy_eV": 44.41, "potential_energy_eV": {"r²SCAN": 22.13, "r²SCAN+rVV10": 21.89, "PBEsol": 20.79, "RPBE": 22.47}, "the_methods'_spread": "1.68 eV, which is 2% of the impact's energy"}, "starting_structure": {"about": "36 atoms at and beneath the first contact, relaxed in r²SCAN. All places are in Cartesian Å, with x and y from the aim, and z from the host's top. The line of flight crosses x = y = 0 at z = -1.51.", "cell": [[-10.136, 10.854, 0.0], [-11.321, -10.854, 0.0], [0.0, 0.0, 24.2]], "r²SCAN_gap_on_these_k-points_eV": 4.22, "atoms": ["H 3.44 -2.28 0.73", "H -3.60 0.36 0.19", "H 4.00 -0.88 0.02", "N 3.28 -1.60 0.00", "H -4.24 1.83 -0.24", "N -4.16 0.85 -0.50", "H 0.76 -3.60 -1.05", "H 3.23 1.66 -1.36", "N 1.71 -3.55 -1.40", "Si 2.77 -2.14 -1.51", "N 3.82 2.35 -1.81", "N -2.68 -0.91 -2.03", "H 1.87 -0.01 -2.11", "Si -3.69 0.53 -2.12", "N 2.45 -0.75 -2.50", "Si -3.37 -2.42 -2.51", "H 0.56 -2.17 -2.60", "N 3.63 -3.06 -2.66", "N -0.40 -2.44 -2.77", "N -2.75 1.85 -2.81", "H 0.31 3.07 -3.08", "N -0.41 0.34 -3.13", "Si -1.35 -1.05 -3.14", "N -2.47 -3.74 -3.31", "Si -1.35 1.60 -3.79", "H 0.35 0.18 -3.80", "Si -0.82 -3.76 -3.83", "N -0.28 2.88 -3.88", "Si 2.82 -0.45 -4.17", "N 3.18 1.28 -4.32", "N -2.24 -1.17 -4.62", "N 1.48 -0.97 -5.14", "Si 1.15 -2.67 -5.36", "N -0.51 -3.02 -5.42", "N -1.92 1.42 -5.43", "Si -2.73 -0.05 -5.82"]}, "notes_on_the_results": {"doubts": ["The run reached its limit of steps at 467 fs, and was stopped at 527, so more might yet have happened."]}, "run_times": ["r²SCAN relaxation in VASP (210 atoms): 3,428 s on 32 vCPUs (Intel Xeon).", "single points of a free atom or molecule in VASP, in several spin states (r²SCAN), 3 runs (1 atoms): 30 to 36 s each on 16 vCPUs (AMD EPYC).", "a leg of a r²SCAN trajectory in VASP, 12 runs (211 atoms): 787 to 10,199 s each on 32 vCPUs (AMD EPYC, Intel Xeon).", "single points in VASP (r²SCAN, r²SCAN+rVV10, PBEsol, RPBE), 2 runs (210 to 211 atoms): 425 to 460 s each on 32 vCPUs (AMD EPYC, Intel Xeon).", "single points of a free atom or molecule in VASP, in several spin states (r²SCAN, r²SCAN+rVV10, PBEsol, RPBE) (1 atoms): 54 s on 16 vCPUs (AMD EPYC).", "r²SCAN single point in VASP, with Bader's charges by critic2 (210 atoms): 296 s on 32 vCPUs (AMD EPYC)."]}